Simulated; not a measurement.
{"formula": "NaPdPS4", "space_group": "I4/mcm", "property": "lattice thermal conductivity", "of": {"temperature_K": 600}, "method": {"name": "the phonons' Boltzmann equation with three-phonon, four-phonon and isotope scattering, and wave-like tunnelling between branches, on forces from r²SCAN", "program": "The DFT code, phono3py 4.13 and FourPhonon 1.3, with our own scripts for the force constants", "known_error": "In our tests near 300 K, some in PBEsol, crystals that were too anharmonic for this method or had imaginary modes came out at 0.3 to 4 times the measured value."}, "notes": ["Wavevectors q are in the reciprocal axes of the conventional cell.", "The remaining notes are on the crystal's structure and ground state.", "The gap in r²SCAN is typically 20 to 30% too narrow, by our tests."], "caution": "Some of these results are doubtful; see the notes after them.", "values": {"conductivity_W_per_m_K": null}, "structure": {"cell": {"a": 7.35, "c": 12.362}, "sites": [["Na", "4a", 0, 0, 0.25], ["Pd", "4d", 0, 0.5, 0], ["P", "4b", 0, 0.5, 0.25], ["S", "16l", 0.1497, 0.6497, 0.1415]], "relaxed_in": "r²SCAN", "starting_structure": "a measured one from the Crystallography Open Database"}, "ground_state": {"method": "r²SCAN", "program": "dft", "energy_above_hull_meV_per_atom": 0, "magnetic_order": "none"}, "notes_on_the_results": {"notes": ["The conductivity isn't settled, since at 600 K the calculated widths of its phonons are on average 15.4% of their frequencies, counting none as over 100%, and we trust this perturbation theory only up to 8%. Without four-phonon scattering, whose calculated rates are unsure once they are so high, the mean width would be 7.5%. The fitted force constants give no imaginary phonon.", "The solution itself came to 0.93 W/(m K), as a mean over directions. That and the figures below may be far off, and count as no values. In our tests, crystals that were too anharmonic mostly came out at 0.4 to 0.9 times their measured conductivities, but CuI at 4 times. The force constants were fitted to the forces in 72 randomly displaced supercells, with Born charges found by perturbation theory with r²SCAN.", "By direction, the solution came to 0.35 W/(m K) in the plane of a and b, and 2.09 along c.", "The heat capacity is 1.67 MJ/(m³ K). In displacements as large as classical thermal motion's, the cubic forces are 23% of the harmonic ones. The strongest bonds set that figure, which says little of a loosely held atom. Over all the modes, most of which carry little heat, the phonons' widths are on average 15.4% of their frequencies, and would be 7.5% without four-phonon scattering. Four-phonon collisions make 35% of the scattering of those that carry the heat.", "Half of the heat is carried by phonons below 57 cm⁻¹, and nine tenths below 255, in a spectrum that reaches 610 and whose widest gap runs from 417 to 533. Half is carried by free paths of over 3.1 nm, in modes that hold 2.0% of the heat capacity. Half is carried by phonons that are faster than 3.0 km/s, and half by those that live longer than 0.98 ps. These medians follow whichever modes still carry the heat, so more scattering can raise them. Those figures are of the mean over directions. In the worst one, half of the heat is carried by modes that hold 0.23% of the heat capacity, and the carriers' velocities have a median component that way of 1.6 km/s, and their lifetimes a median of 2.9 ps. In the best, those are 1.6%, 3.5 km/s and 0.93 ps.", "By frequency, in steps of 50 cm⁻¹ from zero, the shares of the heat are 47, 14, 8, 0, 17, 8 and 4%, with 2% above 350. By branch, counted from the lowest at each wavevector, the first 6 carry 11, 12, 28, 1, 1 and 1%, and the other 36 together 46%.", "These are the 8 modes with the largest shares of the heat on this mesh of 490 wavevectors, each with its number of equivalent wavevectors, its frequency, speed and lifetime, and their joint share: branch 3 at q = (1/7, 0, 1/5), ×8, 39 cm⁻¹, 6.2 km/s, 5.2 ps, 9.4%; branch 3 at q = (1/7, 1/7, 1/5), ×8, 41 cm⁻¹, 5.7 km/s, 3.8 ps, 5.1%; branch 3 at q = (0, 0, 1/5), ×2, 38 cm⁻¹, 6.8 km/s, 9.1 ps, 4.7%; branch 1 at q = (1/7, 0, 0), ×4, 12 cm⁻¹, 1.8 km/s, 30 ps, 3.0%; branch 3 at q = (2/7, 1/7, 1/5), ×16, 47 cm⁻¹, 3.9 km/s, 1.5 ps, 1.6%; branch 2 at q = (1/7, 0, 0), ×4, 14 cm⁻¹, 2.0 km/s, 13 ps, 1.6%; branch 1 at q = (1/7, 0, 1/5), ×8, 16 cm⁻¹, 1.8 km/s, 9.0 ps, 1.3%; branch 3 at q = (2/7, 0, 1/5), ×8, 45 cm⁻¹, 4.8 km/s, 1.4 ps, 1.2%. The modes nearest Γ also stand for the longer waves that the mesh misses, so their shares, and those of the lowest frequencies, depend on the mesh. The four-phonon rates are sampled at random, so the lifetime and share of a mode that is scattered mostly that way can be far off.", "It would be 56% higher without four-phonon scattering, the same with one isotope of each element, and the same by relaxation times. Tunnelling between modes gives 27% of it, or 0.25 W/(m K), which is left out of the shares of the heat above. Our own correction for the longest sound waves, which phono3py's mesh samples poorly, gives 8% of the conductivity. In grains of 100 nm, whose walls scatter every phonon, it is 0.85 W/(m K), or 91% as much. That includes 0.25 W/(m K) of tunnelling, which was calculated again with the walls' scattering added to the modes' widths. Of the heat in those grains, tunnelling aside, half is carried below 82 cm⁻¹ and nine tenths below 258, and the lowest three branches carry 45%. With tunnelling, the conductivity within such a grain is 0.32 W/(m K) along a, 0.32 along b and 1.92 along c. Tunnelling isn't calculated again for the mean values without four-phonon scattering and with one isotope of each element, but is held at 0.25 W/(m K).", "By the fitted force constants, the lowest optical mode at Γ is 63 cm⁻¹, with 76% of its kinetic energy on Na and 24% on S; and the lowest mode of the waves that double the cell, at the zone-boundary point q = (0, 0, 1), is 31 cm⁻¹, moving the atoms mostly perpendicular to c, with 66% of its kinetic energy on S, 18% on Na and 16% on P. Under 40 cm⁻¹ the fit can be off by tens of cm⁻¹, and can hide a weak instability. A mode can be low because its atoms are heavy, so these shares needn't show which atom is held most loosely.", "At 600 K its phonons are strongly damped. Heat then also shifts their frequencies, which is left out, and can change the value by a third or more.", "A separate calculation of its harmonic spectrum, by frozen waves, found no imaginary mode at its own wavevectors."]}, "run_times": {"this_property": ["Drawing of randomly displaced supercells: 1 s on 4 vCPUs (AMD EPYC).", "r²SCAN single point, 68 runs: from 7 s (56 atoms, 4 k-points) to 28 s (70 atoms, 2×2×2 k-mesh) on 16 vCPUs (AMD EPYC), summing to 16 min.", "r²SCAN single point, 8 runs (42 atoms): from 17 s (4 k-points) to 25 s (6 k-points) on 4 vCPUs (AMD EPYC), summing to 3.2 min.", "r²SCAN DFPT permittivity and Born charges with their ground state (14 atoms, 75 k-points, further k-points of its own for the field's response): 21 s on 16 vCPUs (AMD EPYC).", "phono3py and FourPhonon, phonon Boltzmann transport with three-phonon scattering and randomly sampled four-phonon processes, after a fit of force constants to given forces (14 atoms, 490 three-phonon q-points): 3.5 min on 16 vCPUs (Intel Xeon).", "Together these used 5.6 vCPU-hours."]}}